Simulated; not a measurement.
{"formula": "HoTaO4", "space_group": "P2/c", "property": "phonon spectrum", "method": {"name": "harmonic phonons by finite displacements in r²SCAN", "program": "Our DFT code for the forces and phonopy 4.13 for the interpolation, with our own scripts for the force constants and sums", "known_error": "In our tests of r²SCAN on insulators without moments, the highest optical frequency at Γ, without any longitudinal shift, was typically 1.3% from the measured one (91 crystals) and the entropy at 298 K 1.2% (62), with nine in ten within about 6 and 4%, but one soft polar mode was 30% too low."}, "notes": ["The force constants are from frozen waves at 8 distinct wavevectors, on a superlattice that is at least 10 Å across.", "The LO–TO splitting is from Born charges and ε∞ found by perturbation theory in our DFT code with r²SCAN.", "The optical frequencies at Γ are without the shift of the longitudinal modes.", "The sums over the modes are given whether or not the crystal survives to each temperature, and leave out anharmonicity and thermal expansion.", "The sums also lack the part of the 4f electrons that are held in the core.", "An instability between the calculated wavevectors could be missed, as could a weak one to a uniform strain.", "The Debye temperature is that of a Debye spectrum with the same mean frequency, and can lie far from the usual one, which rests on the sound waves.", "The dispersion's lines are in the reciprocal axes of the conventional cell, and run from Γ up to the wave that doubles the primitive cell. A point with * is interpolated, which is least sure for the lowest branches, and can make a real mode imaginary. At ζ = 0 the longitudinal modes have their shift for that direction.", "Wavevectors q are in the reciprocal axes of the conventional cell.", "Our tests of these vibrations against measurement had no crystal with a partly filled 4f shell in the core.", "The values leave out spin–orbit coupling.", "The remaining notes are on the crystal's structure and ground state.", "Ho is calculated as trivalent, with its 4f electrons held in the core, so their moment and levels are left out. Its PAW file is pslibrary's, regenerated with an added f projector that was set by agreement with VASP.", "The gap in r²SCAN is usually too narrow, but the 4f levels that are left out, above all Pr's and Tb's, can really lie inside a wide gap, and make the real one narrower still.", "The ground state's values with spin–orbit coupling are our DFT code's without it, plus the changes that VASP finds in r²SCAN, since our DFT code can't add it with our PAW files that hold 4f electrons in the core."], "structure": {"cell": {"a": 5.092, "b": 5.421, "c": 5.284, "beta": 96.42}, "sites": [["Ho", "2e", 0, 0.2347, 0.25], ["Ta", "2f", 0.5, 0.6968, 0.25], ["O", "4g", 0.2502, 0.0811, 0.5975], ["O", "4g", 0.2663, 0.4378, 0.9907]], "relaxed_in": "r²SCAN", "starting_structure": "a calculated one from the Materials Project"}, "values": {"has_imaginary_modes": false, "highest_frequency_cm-1": 833, "optical_frequencies_at_gamma_cm-1": [109, 110, 125, 138, 142, 147, 160, 181, 182, 198, 226, 264, 266, 284, 284, 305, 322, 357, 387, 416, 420, 431, 508, 509, 537, 550, 619, 660, 664, 670, 700, 800, 819], "highest_longitudinal_frequency_at_gamma_cm-1": 833, "frequencies_at_zone_boundary_cm-1": {"q = (0, 1/2, 0)": [65, 70, 91, 100, 108, 131, 135, 154, 161, 164, 174, 184, 221, 252, 269, 275, 298, 313, 333, 335, 354, 354, 444, 449, 466, 500, 500, 530, 535, 656, 669, 693, 697, 698, 827, 829], "q = (0, 0, 1/2)": [71, 71, 93, 93, 127, 127, 152, 152, 166, 166, 193, 193, 230, 230, 266, 266, 287, 287, 347, 347, 357, 357, 399, 399, 490, 490, 521, 521, 613, 613, 667, 667, 733, 733, 808, 808], "q = (1/2, 0, 0)": [76, 80, 92, 95, 123, 134, 155, 158, 159, 160, 177, 184, 223, 232, 251, 254, 264, 278, 348, 362, 368, 392, 412, 438, 484, 489, 500, 531, 603, 628, 634, 642, 665, 800, 823, 831], "q = (1/2, 1/2, 0)": [84, 85, 103, 110, 116, 127, 152, 152, 161, 164, 190, 193, 234, 242, 266, 271, 302, 321, 327, 360, 386, 401, 427, 433, 456, 466, 510, 523, 623, 633, 635, 640, 655, 785, 795, 830], "q = (1/2, 0, 1/2)": [87, 87, 102, 102, 124, 124, 133, 133, 184, 184, 191, 191, 244, 244, 266, 266, 305, 305, 346, 346, 375, 375, 406, 406, 481, 481, 522, 522, 601, 601, 638, 638, 737, 737, 815, 815], "q = (1/2, 1/2, 1/2)": [88, 88, 99, 99, 109, 109, 127, 127, 193, 193, 204, 204, 256, 256, 273, 273, 304, 304, 354, 354, 390, 390, 440, 440, 459, 459, 511, 511, 606, 606, 645, 645, 718, 718, 812, 812], "q = (0, 1/2, 1/2)": [102, 102, 104, 104, 131, 131, 146, 146, 168, 168, 185, 185, 245, 245, 285, 285, 317, 317, 330, 330, 375, 375, 436, 436, 462, 462, 505, 505, 578, 578, 661, 661, 729, 729, 824, 824]}, "dispersion_cm-1": {"(ζ, 0, 0)": {"ζ = 0": [0, 0, 0, 109, 110, 125, 138, 143, 147, 171, 181, 182, 226, 240, 265, 266, 284, 284, 322, 357, 367, 387, 420, 420, 431, 508, 509, 550, 571, 619, 664, 670, 700, 800, 817, 819], "ζ = 1/4*": [44, 45, 94, 109, 117, 123, 132, 145, 151, 169, 183, 185, 224, 236, 260, 268, 270, 281, 329, 362, 368, 389, 414, 430, 449, 504, 508, 540, 584, 624, 648, 659, 681, 806, 813, 827], "ζ = 1/2": [76, 80, 92, 95, 123, 134, 155, 158, 159, 160, 177, 184, 223, 232, 251, 254, 264, 278, 348, 362, 368, 392, 412, 438, 484, 489, 500, 531, 603, 628, 634, 642, 665, 800, 823, 831]}, "(0, ζ, 0)": {"ζ = 0": [0, 0, 0, 109, 110, 125, 142, 144, 147, 160, 181, 182, 198, 226, 266, 284, 284, 294, 305, 326, 357, 416, 420, 431, 479, 508, 509, 537, 556, 660, 664, 670, 700, 719, 819, 833], "ζ = 1/4*": [39, 43, 70, 102, 118, 119, 142, 146, 153, 163, 182, 186, 211, 239, 271, 278, 290, 294, 318, 331, 353, 391, 425, 443, 473, 505, 516, 534, 539, 657, 667, 679, 699, 711, 822, 832], "ζ = 1/2": [65, 70, 91, 100, 108, 131, 135, 154, 161, 164, 174, 184, 221, 252, 269, 275, 298, 313, 333, 335, 354, 354, 444, 449, 466, 500, 500, 530, 535, 656, 669, 693, 697, 698, 827, 829]}, "(0, 0, ζ)": {"ζ = 0": [0, 0, 0, 109, 110, 125, 138, 147, 149, 164, 181, 182, 200, 226, 265, 266, 284, 284, 322, 350, 357, 387, 420, 431, 472, 508, 509, 550, 608, 619, 664, 670, 700, 753, 800, 819], "ζ = 1/4*": [42, 47, 88, 109, 111, 122, 134, 140, 165, 167, 188, 191, 210, 238, 253, 270, 282, 309, 311, 350, 361, 372, 404, 421, 478, 507, 514, 533, 609, 618, 666, 669, 711, 748, 802, 815], "ζ = 1/2": [71, 71, 93, 93, 127, 127, 152, 152, 166, 166, 193, 193, 230, 230, 266, 266, 287, 287, 347, 347, 357, 357, 399, 399, 490, 490, 521, 521, 613, 613, 667, 667, 733, 733, 808, 808]}}, "density_of_states": {"bin_width_cm-1": 50, "percent_of_modes": [1, 7, 14, 11, 5, 10, 7, 7, 5, 5, 6, 2, 5, 5, 3, 1, 6]}, "mean_frequency_cm-1": 363, "mean_frequency_by_element_cm-1": {"Ho": 138, "Ta": 188, "O": 464}, "debye_temperature_of_the_mean_frequency_K": 697, "widest_gap_cm-1": 0, "zero_point_energy_meV_per_atom": 67.6, "vibrational_free_energy_meV_per_atom": {"50 K": 67, "100 K": 66, "200 K": 56, "298 K": 39, "600 K": -49, "1000 K": -220}, "vibrational_entropy_J_per_K_mol_atoms": {"50 K": 1.4, "100 K": 5.2, "200 K": 13.2, "298 K": 20.0, "600 K": 34.9, "1000 K": 47.0}, "isochoric_heat_capacity_J_per_K_mol_atoms": {"50 K": 3.2, "100 K": 8.2, "200 K": 15.1, "298 K": 18.9, "600 K": 23.0, "1000 K": 24.2}, "isochoric_specific_heat_at_298_K_J_per_g_K": 0.276, "mean_on_site_force_constant_N_per_m": {"Ho": 226, "Ta": 594, "O": 237}, "rms_displacement_along_one_axis_at_298_K_Å": {"Ho": 0.061, "Ta": 0.055, "O": 0.075}, "rms_displacement_along_one_axis_at_0_K_Å": {"Ho": 0.029, "Ta": 0.026, "O": 0.054}, "rms_displacement_by_axis_at_298_K_Å": {"Ho": {"a": 0.06, "b": 0.063, "c": 0.061}, "Ta": {"a": 0.055, "b": 0.058, "c": 0.052}, "O": {"a": 0.074, "b": 0.076, "c": 0.076}}}, "ground_state": {"method": "r²SCAN", "program": "our DFT code", "energy_above_hull_meV_per_atom": 0, "magnetic_order_without_4f_moments": "none"}, "notes_on_the_results": {"notes": ["The zone's boundary is listed only where a wave doubles the cell. The softest mode there has 49% of its kinetic energy on Ho and 44% on Ta. Ho moves furthest.", "The spectrum has no gap wider than 6 cm⁻¹."]}, "run_times": {"this_property": ["Our DFT code, r²SCAN single point, 21 runs (12 atoms, 96 k-points): 15 to 23 s each on 4 vCPUs (AMD EPYC), summing to 6.8 min.", "Our DFT code, r²SCAN single point, 64 runs (24 atoms, 48 k-points): 11 to 17 s each on 16 vCPUs, summing to 14 min.", "Our DFT code, r²SCAN DFPT permittivity and Born charges with their ground state (12 atoms, 72 k-points, 288-point k-mesh for the field's response in a reduced basis, 8×8×8 k-mesh for the sum of the electric susceptibility): 80 s on 16 vCPUs (AMD EPYC).", "phonopy, phonon spectrum and thermal properties from given force constants (12 atoms): 9 s on 4 vCPUs (Intel Xeon).", "phonopy, phonon density of states from given force constants (12 atoms): 4 s on 4 vCPUs (Intel Xeon).", "phonopy, phonon dispersion from given force constants (12 atoms): 1 s on 4 vCPUs (Intel Xeon).", "Together these used 4.5 vCPU-hours."]}}